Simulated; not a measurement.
{"formula": "Cu3PSe4", "space_group": "Pmn2_1", "property": "point defect", "of": {"defect": "Li on Cu's site", "site": ["Cu", "2a", 0, 0.1539, 0]}, "method": {"name": "r²SCAN supercell at one k-point, searched from several starting structures in PBEsol, corrected for its size, and set against HSE06's band edges", "program": "VASP 6.6.1, with our DFT code for the band edges and the permittivity, and pydefect 0.10.1 for the correction", "known_error": "This sort of defect wasn't checked systematically, but donors' levels deeper than 0.1 eV were 0.4 eV from measured ones on average, and anion vacancies' 0.6 eV; formation energies were 0.5 eV off for Schottky and Frenkel pairs, nearly all in halides, and a like calculation of neutral oxygen vacancies was 0.8 eV off."}, "notes": ["An electron that might trap itself beside it wasn't sought. Only the nearest neighbours are listed, so longer bonds may be left out.", "The remaining notes are on the crystal's structure and ground state.", "r²SCAN puts Cu's and Ag's filled d levels too high, so such a compound's gap is typically 0.6 to 1.1 eV too narrow, and can close."], "caution": "Some of these results are doubtful; see the notes after them.", "structure": {"cell": {"a": 7.675, "b": 6.668, "c": 6.377}, "sites": [["Cu", "2a", 0, 0.1539, 0], ["Cu", "4b", 0.2465, 0.3242, 0.4897], ["P", "2a", 0, 0.8275, 0.4989], ["Se", "2a", 0, 0.1453, 0.623], ["Se", "2a", 0, 0.8214, 0.1423], ["Se", "4b", 0.2427, 0.6639, 0.6168]], "relaxed_in": "r²SCAN", "starting_structure": "a measured one from the Crystallography Open Database"}, "values": {"host_band_gap_eV": 1.06, "stable_charges": [0], "transition_levels": [], "formation_energy_with_fermi_level_at_valence_band_top_eV": {"0": 0.07, "-2": 2.45}, "formation_energy_with_fermi_level_in_mid_gap_eV": 0.07, "growth_for_these_energies": {"favours_the_defect": "most", "chemical_potentials_from_elements_at_0_K_eV": {"Li": -2.11, "Cu": -0.15}, "in_equilibrium_with": ["solid CuSe from our own calculations", "solid Li₄P₂Se₆ (structure by analogy)"]}}, "ground_state": {"method": "r²SCAN", "program": "our DFT code", "energy_above_hull_meV_per_atom": 0, "magnetic_order": "none"}, "notes_on_the_results": {"notes": ["Charges from +2 to −2 were calculated, in a supercell of 64 atoms whose images lie 12.0 Å apart. There, at one mean-value k-point, away from Γ, VASP relaxed 14 defect structures with PBEsol, and then, with r²SCAN, the best at each charge that the defect held. A relaxation stops, often at its first step in the second functional, once it is predicted to gain under 4 meV more in the first or 8 meV in the second, and that gain is counted. One that runs out of steps may have up to 50 meV left. The size correction (after Kumagai and Oba) uses a static permittivity of 12.3 to 13.1 by axis, from our DFT code's perturbation theory with r²SCAN. That functional gives this crystal a direct gap of only 0.34 eV, so the permittivity is a rough one, from a coarse k-mesh that avoids the points of high symmetry. Of two sites it is on the one that is lowest at a charge of 0, by 0.13 eV in PBEsol. Its other charges were started only there, and on another site its levels may differ.", "Aligned by the mean electrostatic potential, HSE06's valence-band top lies 0.53 eV below r²SCAN's, and its conduction-band bottom 0.20 eV above r²SCAN's, whose gap is 0.34 eV with the supercell's settings. Unless it is said below, a deep level stays put while those edges move, so its depth changes by that edge's shift.", "The defect is neutral at every Fermi level, with no level in the gap. No negative state was found to be stable in the gap (though the crossing (0/−2) lies only 0.13 eV inside the conduction band).", "At a charge of 0, it has 4 Se at 2.48 to 2.54 Å, where Cu had 4 Se at 2.40 to 2.44 Å."]}, "run_times": {"this_property": ["Our DFT code, r²SCAN single point (16 atoms, 36 k-points): 10 s on 4 vCPUs (AMD EPYC).", "Our DFT code, HSE06 single point with band energies (16 atoms, 54 k-points, bands at 3 k-points): 4.8 min on 16 vCPUs (AMD EPYC).", "Our DFT code, r²SCAN single point with band energies (16 atoms, 64 k-points, bands at 4 k-points): 28 s on 4 vCPUs (AMD EPYC).", "Our DFT code, r²SCAN DFPT permittivity and Born charges with their ground state (16 atoms, 36 k-points): 5.7 min on 16 vCPUs (AMD EPYC).", "Our DFT code, r²SCAN DFPT Γ-point phonons with their ground state (16 atoms, 36 k-points): 51 min on 16 vCPUs (AMD EPYC).", "pydefect, finite-size charge corrections, 13 runs: 2 s each on 4 vCPUs (AMD EPYC), summing to 26 s.", "Its runs, timed or not, include those on the perfect crystal, and any on an element, but not those behind its hull of competing phases."]}}